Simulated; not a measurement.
{"formula": "UGe2", "space_group": "Cmmm", "property": "relaxed structure and formation energy", "method": {"name": "r²SCAN", "program": "dft", "known_error": "On compounds of Pa to Cm in our tests, with or without rVV10, it missed over 50 measured formation enthalpies by 0.07 to 0.08 eV per atom and 147 volumes by 2.2% on average."}, "notes": ["A learned potential took the relaxation's first steps, and DFT finished it. No distortion of lower symmetry was looked for, except any that an order of spins or orbitals brings, so the crystal may be unstable against one.", "The values with spin–orbit coupling rest on a further run, with no atom moved and the spins started along c. All the others leave it out. With Pa to Cm we haven't tested the coupling's effect on the formation energy, which can differ much between functionals.", "The hull is built from a list of measured and predicted phases of these elements, in the same method. Most of those were relaxed by a learned potential and then loosely by DFT, which in a few left the potential's cell as it was.", "In our tests the cohesive energies of Th to Cm missed by up to 1 eV per atom.", "The states at the Fermi level are averaged over about 0.1 eV.", "A label such as Ge1 counts that element's sites, in the structure's order.", "The formation energy is relative to α-U and diamond Ge.", "A partly filled 5f shell has several states in r²SCAN, and a calculation can end in one that is up to 0.1 eV per atom above the lowest, with another gap and another ranking of the magnetic orders. In our tests, r²SCAN's volumes for metals with moments on uranium ran from 4% too small to 7% too large.", "The moments on uranium are the spins alone, without the orbital moment, which opposes the spin and is usually as large or larger. The real moments on uranium, and their order, may be quite different, and in many such metals they vanish.", "Uranium has no stable isotope, so this crystal is radioactive.", "DFT can miss strong correlation in the 5f bands of uranium, so the real states at the Fermi level may be quite different.", "r²SCAN can give a metal moments that are too large, or that the real one lacks, and can choose the wrong order."], "caution": "Some of these results are doubtful; see the notes after them.", "structure": {"cell": {"a": 4.048, "b": 15.121, "c": 4.162}, "sites": [["U", "4i", 0, 0.3574, 0], ["Ge", "2a", 0, 0, 0], ["Ge", "2c", 0.5, 0, 0.5], ["Ge", "4j", 0, 0.1949, 0.5]], "relaxed_in": "r²SCAN", "before_relaxation": {"source": "a calculated one from the Materials Project", "space_group": "Cmmm", "cell": {"a": 4.038, "b": 15.085, "c": 4.171}, "sites": [["U", "4i", 0, 0.3564, 0], ["Ge", "2a", 0, 0, 0], ["Ge", "2c", 0.5, 0, 0.5], ["Ge", "4j", 0, 0.1946, 0.5]]}}, "values": {"formation_energy_eV_per_atom": -0.403, "energy_above_hull_meV_per_atom": 0, "cohesive_energy_eV_per_atom": 4.81, "band_gap_eV": 0.0, "states_at_fermi_level_per_eV_per_atom": 0.54, "unenhanced_sommerfeld_coefficient_mJ_per_K2_per_mol_of_atoms": 1.28, "density_g_per_cm3": 9.99, "volume_Å3_per_atom": 21.23, "magnetic_order": "antiferromagnetic", "kind_of_order_is_decided_in_this_method": true, "net_moment_μB_per_formula_unit": 0.0, "formation_energy_with_spin_orbit_eV_per_atom": -0.412, "band_gap_with_spin_orbit_eV": 0.0, "states_at_fermi_level_with_spin_orbit_per_eV_per_atom": 0.63, "dimensions_of_bonding": 3, "is_polar": false, "nearest_neighbours_Å": {"Ge–Ge": 2.62, "U–Ge": 2.96}, "neighbours": {"U": "10 Ge at 2.96 to 3.22 Å", "Ge1": "4 Ge at 2.90 Å and 4 U at 2.96 Å", "Ge2": "4 Ge at 2.90 Å and 4 U at 3.00 Å", "Ge3": "2 Ge at 2.62 Å (101° apart) and 6 U (4 at 3.01 and 2 at 3.22 Å)"}, "shortest_distances_of_other_pairs_Å": {"U–U": 3.83}, "lowest_mixture_of_other_formulas": [{"formula": "U3Ge5", "space_group": "Fdd2", "share_of_atoms": 0.667, "formation_energy_eV_per_atom": -0.394, "structure_is_by_analogy": true}, {"formula": "UGe3", "space_group": "Pm-3m", "share_of_atoms": 0.333, "formation_energy_eV_per_atom": -0.318, "structure_is_from": "the Materials Project"}], "energy_above_that_mixture_meV_per_atom": -35}, "measured": ["The measured magnetic order is ferromagnetic, down to 4 K, by neutron depolarisation, on a single crystal (Sakarya et al., arXiv:cond-mat/0504430, 2005).", "The measured net moment is about 1.4 μB per formula unit, by magnetisation measurements (quoted by Yaouanc et al., arXiv:cond-mat/0209054, 2002). In U the orbital moment opposes the spin and is often the larger, so the measured moment can't be compared with a calculated spin, and any nearness of the two is chance.", "The measured ordered moment of its U atoms is 1.42 μB (quoted by Tereshina-Chitrova et al., arXiv:2601.13091, 2026). In U the orbital moment opposes the spin and is often the larger, so the measured moment can't be compared with a calculated spin, and any nearness of the two is chance.", "The measured Curie temperature is 52.5 K, by muon spin relaxation, on single crystals (Yaouanc et al., arXiv:cond-mat/0209054, 2002).", "The measured Sommerfeld coefficient is about 30 mJ/K² per mole of formula units, at a low temperature, by adiabatic heat-pulse calorimetry, on a single crystal (Tateiwa et al., arXiv:cond-mat/0107132, 2001).", "A real order can be non-collinear, or repeat over a longer distance than any of the few arrangements that are calculated.", "A measured moment includes the orbital part, which a calculation without spin–orbit coupling leaves out.", "An ordered moment that is measured by neutrons includes the orbital part, and in an antiferromagnet is lowered by zero-point fluctuations of the spins, while a calculated one is the spin within a sphere.", "Measured: Sommerfeld coefficient 11.7 mJ/(K²·mol of atoms) (orthorhombic, residual value as T approaches 0 K).", "Measured: formation enthalpy -20.9 kcal/mol, or -0.302 eV/atom (298 K).", "Measured: formation enthalpy -20.9 kcal/mol (298 K).", "Measured: saturation moment per atom 0.4667 μB (orthorhombic, ferromagnetic).", "Measured: saturation moment per atom 0.5 μB.", "Measured: saturation moment per atom 0.47 μB (single crystal, 2 K, SQUID magnetometry)."], "notes_on_the_results": {"notes": ["Another structure of this formula, one from the Materials Project in space group Cmcm, lies 53 meV per atom above the crystal.", "The relaxed crystal is itself among the listed phases, one from the Materials Project, and the Materials Project or the COD lists a sample in its space group.", "In its magnetic order, a distortion shifts atoms by up to 0.02 Å, which is averaged out in the structure that is given."]}, "run_times": {"relaxation_and_ground_state": ["r²SCAN single point, 6 runs (6 atoms): from 18 s (72 k-points, spin-polarised) to 2.2 min (672 k-points, spin-polarised) on 4 vCPUs (AMD EPYC), summing to 6.7 min.", "r²SCAN single point, 13 runs (spin-polarised): from 20 s (12 atoms, 192 k-points, light settings) to 2.3 min (12 atoms, 360 k-points) on 16 vCPUs (AMD EPYC), summing to 9.4 min.", "r²SCAN relaxation, 4 runs (spin-polarised): from 84 s (6 atoms, 336 k-points, 7 steps) to 4.0 min (12 atoms, 192 k-points, 6 steps) on 16 vCPUs (AMD EPYC), summing to 9.6 min.", "r²SCAN single point with band energies (12 atoms, 360 k-points, bands at 277 k-points, spin-polarised): 2.8 min on 16 vCPUs (AMD EPYC).", "r²SCAN single point with density of states (12 atoms, 75 k-points, 600-point k-mesh for the density of states, spin-polarised): 59 s on 16 vCPUs (AMD EPYC).", "r²SCAN+SOC single point with density of states (12 atoms, 75 k-points, 600-point k-mesh for the density of states): 6.8 min on 16 vCPUs (AMD EPYC).", "Together these used 8.3 vCPU-hours."]}}